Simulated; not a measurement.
{"formula": "PdAg7", "space_group": "Fm-3m", "property": "relaxed structure and formation energy", "method": {"name": "r²SCAN", "program": "dft", "known_error": "On alloys and other crystals with few anions or none in our tests, it missed measured formation enthalpies by 0.05 eV per atom and volumes by 1.5% on average. Its competing phases and elements may have used any of our builds. Put on one zero, their energies agreed within 0.13 meV per atom in nine of ten, but about one magnetic run in fifty ended in another state."}, "notes": ["A learned potential took the relaxation's first steps, and DFT finished it. No distortion of lower symmetry was looked for, except any that an order of spins or orbitals brings, so the crystal may be unstable against one.", "The hull is built from a list of measured and predicted phases of these elements, in the same method. Most of those were relaxed by a learned potential and then loosely by DFT, which in a few left the potential's cell as it was.", "In our tests the cohesive energies of 22 transition metals missed by 0.4 eV per atom on average, and a compound carries its elements' errors in proportion.", "The states at the Fermi level are averaged over about 0.1 eV.", "A label such as Ag1 counts that element's sites, in the structure's order.", "The formation energy is relative to fcc Pd (ferromagnetic in r²SCAN, unlike the real metal; the moments lower that metal by about 10 meV per Pd atom) and fcc Ag.", "Our list of phases has no other structure of this formula, so none was compared."], "values": {"formation_energy_eV_per_atom": -0.039, "energy_above_hull_meV_per_atom": 0, "cohesive_energy_eV_per_atom": 3.06, "band_gap_eV": 0.0, "states_at_fermi_level_per_eV_per_atom": 0.22, "unenhanced_sommerfeld_coefficient_mJ_per_K2_per_mol_of_atoms": 0.52, "density_g_per_cm3": 10.57, "volume_Å3_per_atom": 16.92, "magnetic_order": "none", "dimensions_of_bonding": 3, "is_polar": false, "nearest_neighbours_Å": {"Ag–Ag": 2.88, "Pd–Ag": 2.88}, "neighbours": {"Pd": "12 Ag at 2.88 Å [cuboctahedron]", "Ag1": "12 Ag at 2.88 Å [cuboctahedron]", "Ag2": "2 Pd at 2.88 Å and 10 Ag at 2.88 Å [cuboctahedron]"}, "lowest_mixture_of_other_formulas": [{"formula": "PdAg5", "space_group": "Cmmm", "share_of_atoms": 0.75, "formation_energy_eV_per_atom": -0.052, "structure_is_from": "Alexandria"}, {"formula": "Ag", "share_of_atoms": 0.25}], "energy_above_that_mixture_meV_per_atom": 0}, "structure": {"cell": {"a": 8.15}, "sites": [["Pd", "4a", 0, 0, 0], ["Ag", "4b", 0.5, 0.5, 0.5], ["Ag", "24d", 0, 0.25, 0.25]], "relaxed_in": "r²SCAN", "before_relaxation": {"source": "a calculated one from the Alexandria database", "space_group": "Fm-3m", "cell": {"a": 8.245}, "sites": [["Pd", "4a", 0, 0, 0], ["Ag", "4b", 0.5, 0.5, 0.5], ["Ag", "24d", 0, 0.25, 0.25]]}}, "notes_on_the_results": {"notes": ["The relaxed crystal is itself among the listed phases, one from Alexandria.", "No lower state came from starting with parallel spins."]}, "run_times": {"relaxation_and_ground_state": ["r²SCAN single point, 5 runs (8 atoms): from 3 s (6×6×6 k-mesh, light settings) to 12 s (6×6×6 k-mesh, spin-polarised, light settings) on 4 vCPUs (Intel Xeon), summing to 30 s.", "r²SCAN relaxation (8 atoms, 7×7×7 k-mesh, 5 steps): 25 s on 4 vCPUs (AMD EPYC 7R43).", "r²SCAN single point with band energies (8 atoms, 7×7×7 k-mesh, bands at 72 k-points): 8 s on 4 vCPUs (AMD EPYC 9R45).", "Together these used 4.2 vCPU-minutes."]}}